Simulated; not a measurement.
{"material": "amorphous SiO₂/largely crystalline HfO₂ with an oxide layer of 50% Ag and 50% Ge", "family": "dipole layers between amorphous silica and largely crystalline hafnia", "design": {"dopant": "Ag", "codopant": "Ge", "share": 50}, "added_cations_1e14_per_cm2": {"Ag": 3.63, "Ge": 3.63}, "method": "Learned potentials made this structure. NEP89 quenched the two films, and PET-MAD relaxed them, and then, with every mass set to 25 u, melted the middle of the stack at 5000 K, held it at 3200 K for 4.5 ps, cooled it to 1400 K in 9 ps and then to 100 K, and relaxed it. r²SCAN at 500 eV (PAW, Γ point, dipole correction) then relaxed it for up to 12 steps, towards 0.12 eV/Å. Atoms tagged 0 stayed where the potentials put them, and those tagged 2 moved as one body. The undoped stacks' and crystalline oxides' values were calculated beforehand in the DFT code, with the same PAW files. A threshold shift is the vacuum step of a blank, which is the same stack with a layer of HfO₂, less this stack's.", "check_against_measurements": "This method missed its check: for six elements, differences between mean shifts were 0.32 V off, where 0.25 was allowed and predicting no change gives 0.44. That supports a large change's direction, and not its size. The other quantities are unchecked. No measured shift was compared for Ag. No measured shift was compared for Ge.", "limits": "There is no silicon channel, gate metal or fixed charge, and the layer was put at the interface by hand. The potentials have no explicit long-range electrostatics. PET-MAD's energies favour large dipoles more than r²SCAN's do, so it probably exaggerates differences between layers. The slab's free faces can set its gap. The melt's height is fixed by an assumed volume for each oxide, which the added thickness mostly repeats.", "note": "This is one small glass. Its step scatters from glass to glass by 0.6 to 1.2 V, depending on the layer, so only the mean of many is a prediction. A state's shares are as the DFT code divides it among the atoms, and another division would give other shares.", "zero_of_the_shifts": "The blank only adds HfO₂ to HfO₂, which should shift nothing, yet its vacuum step lies 0.26 ± 0.05 V from that of the stack with no layer, for an unknown cause. So the zero of these shifts is unsure by about that much, and those from the blank were mostly more negative than the measured ones.", "threshold_shift_of_all_cells_V": {"mean": -0.768, "standard_error": 0.079, "cells": 123, "mean_from_the_stack_with_no_layer": -0.512}, "r2SCAN": {"vacuum_step_hafnia_less_silica_eV": -0.015, "slab_gap_eV": 2.372, "highest_filled_state_shares": {"O": 0.4, "Si": 0.01, "Hf": 0.02, "Ge": 0.0, "Ag": 0.57}, "lowest_empty_state_shares": {"O": 0.51, "Si": 0.12, "Hf": 0.0, "Ge": 0.01, "Ag": 0.35}, "threshold_shift_V": -1.604, "largest_force_left_eV_per_angstrom": 0.212, "dopants": {"Ag": {"effective_coordination_number": 3.6, "oxygen_bond_angstrom": 2.371, "share_of_its_oxygens_on_Si": 0.43, "share_of_its_oxygens_on_Hf": 0.57}, "Ge": {"effective_coordination_number": 4.36, "oxygen_bond_angstrom": 1.801, "share_of_its_oxygens_on_Si": 0.19, "share_of_its_oxygens_on_Hf": 0.81}}, "Si_O_Si_bridges": 44, "oxygens_on_one_Si": 8, "O_O_bonds": 0}, "structure_from_the_learned_potentials": {"cell_angstrom": [10.5, 10.5, 29.0], "elements": "O O O O O O Si Si O Si Si O Si Si O O O Si O O O O O Si O Si O O O O O O Si O O Si Si Si O Si O O O O Si O O O Si O O Si Si Si O Si O O O Si O Si O O O Si O O O Si O O O Hf O Hf O O Hf O O O O O Hf Hf O O O O O O Hf O Hf O O O O Hf O O O O O O Hf Hf Hf Hf O O Hf O O O Hf Hf O O O Hf O O O Hf Hf Hf O Hf O O O Hf Hf O O Hf O O O O O Hf O Ge O Ge O Ge O Ag O O Ag O O Ag Ag O O Ge", "tags": "010010110101110000001111100001100101110110010101000011100010001111111111211221122212122212112112111122211112121122222122212122222121121112112111111111111111111111", "positions_angstrom": [[6.141, 8.973, 7.435], [10.146, 3.191, 12.382], [9.391, 1.949, 9.195], [10.166, 5.298, 6.389], [0.852, 7.775, 10.021], [6.963, 2.756, 8.548], [8.306, 3.169, 9.362], [9.21, 9.949, 12.625], [1.742, 6.793, 5.617], [4.332, 8.827, 10.641], [8.683, 5.002, 6.995], [9.003, 0.376, 11.296], [8.592, 3.741, 12.412], [3.893, 10.061, 14.278], [5.403, 3.307, 6.59], [3.148, 7.397, 7.794], [1.824, 9.548, 8.118], [3.17, 6.574, 6.389], [3.683, 3.306, 8.568], [4.172, 9.455, 9.184], [5.692, 9.3, 11.386], [7.741, 3.397, 13.745], [6.828, 7.364, 12.658], [3.408, 3.263, 10.185], [4.35, 7.191, 10.47], [0.199, 6.823, 6.139], [8.494, 9.266, 6.711], [4.538, 7.1, 5.661], [6.724, 8.22, 5.14], [3.811, 1.798, 10.772], [2.119, 3.45, 13.4], [7.877, 6.436, 6.774], [0.592, 8.653, 8.705], [1.838, 3.468, 10.71], [10.077, 9.801, 9.188], [9.043, 0.405, 9.682], [10.356, 7.408, 11.285], [6.338, 8.892, 12.825], [7.638, 0.006, 8.949], [7.659, 6.48, 11.59], [7.196, 5.849, 15.03], [3.407, 5.007, 6.641], [8.854, 4.558, 8.568], [8.793, 7.252, 10.713], [5.357, 8.448, 6.078], [8.479, 5.355, 12.396], [4.016, 9.436, 6.42], [3.964, 0.8, 13.203], [8.147, 7.855, 5.929], [7.968, 3.675, 6.31], [6.979, 1.038, 6.602], [7.304, 10.127, 7.423], [3.112, 0.736, 11.819], [5.087, 5.774, 10.062], [6.793, 3.603, 16.292], [4.506, 4.257, 7.556], [0.11, 7.644, 7.541], [5.345, 5.358, 8.47], [7.686, 9.71, 13.161], [3.329, 9.028, 7.868], [9.567, 7.525, 5.161], [6.842, 2.643, 6.938], [7.996, 3.314, 10.936], [10.046, 0.083, 13.84], [3.124, 9.652, 11.391], [6.774, 4.305, 14.821], [4.244, 4.551, 10.739], [5.182, 9.075, 13.978], [6.597, 5.812, 10.592], [1.244, 2.876, 12.194], [10.14, 8.654, 12.302], [1.578, 1.269, 12.023], [10.41, 3.603, 23.858], [5.133, 6.508, 19.734], [0.486, 6.096, 11.884], [10.408, 10.293, 22.333], [5.158, 9.175, 22.046], [6.945, 5.298, 20.179], [3.214, 4.344, 18.261], [5.158, 6.453, 21.846], [5.159, 3.923, 22.036], [6.906, 3.604, 23.856], [3.408, 7.851, 19.754], [8.658, 9.178, 22.04], [5.162, 1.312, 19.785], [6.908, 5.042, 22.327], [10.41, 6.409, 23.798], [10.406, 1.16, 23.81], [3.679, 2.618, 19.436], [1.657, 9.173, 22.041], [8.5, 5.671, 18.086], [5.47, 7.941, 18.18], [1.657, 7.701, 23.43], [3.381, 0.123, 20.235], [1.822, 6.782, 16.128], [8.659, 3.928, 22.044], [1.207, 0.873, 15.553], [0.1, 0.054, 20.227], [3.385, 5.348, 16.504], [8.866, 1.606, 19.605], [5.166, 1.202, 21.849], [8.658, 6.455, 21.844], [3.405, 8.849, 23.86], [5.214, 4.998, 18.332], [3.364, 5.323, 20.15], [10.15, 7.967, 20.082], [3.364, 4.36, 14.72], [1.658, 2.454, 23.435], [8.491, 6.768, 19.784], [5.157, 7.702, 23.433], [3.992, 0.209, 15.767], [6.781, 2.484, 19.365], [10.41, 5.04, 22.327], [3.409, 6.406, 23.802], [1.662, 6.45, 21.844], [10.406, 8.85, 23.857], [3.408, 10.287, 22.332], [3.488, 9.23, 18.275], [6.907, 6.41, 23.801], [6.908, 8.851, 23.859], [8.659, 1.208, 21.849], [1.73, 1.633, 19.725], [1.66, 3.921, 22.04], [5.325, 10.35, 18.381], [3.409, 3.6, 23.857], [3.409, 5.039, 22.327], [8.657, 7.705, 23.429], [5.16, 2.456, 23.431], [3.411, 1.158, 23.801], [10.392, 4.549, 18.135], [1.654, 1.201, 21.852], [6.745, 7.832, 20.269], [10.489, 2.543, 20.187], [6.908, 10.293, 22.334], [7.102, 4.129, 18.168], [8.35, 8.534, 18.455], [1.243, 8.71, 18.439], [8.658, 2.455, 23.436], [7.047, 0.007, 20.154], [10.369, 5.46, 20.043], [6.912, 1.161, 23.809], [8.944, 3.132, 18.188], [0.229, 5.363, 16.305], [1.508, 7.044, 19.843], [1.471, 3.246, 18.307], [2.685, 1.271, 16.364], [2.432, 0.604, 17.972], [10.119, 9.4, 18.903], [3.245, 2.902, 16.291], [0.848, 9.83, 14.766], [5.246, 4.268, 14.215], [0.362, 5.052, 9.82], [2.429, 9.368, 14.072], [9.407, 0.344, 18.131], [0.102, 5.538, 13.997], [0.381, 8.328, 15.542], [1.704, 5.931, 18.216], [8.884, 7.108, 15.536], [5.527, 6.987, 16.02], [2.445, 6.112, 14.377], [3.187, 8.155, 16.68], [6.678, 9.119, 18.982]]}, "structure_after_r2SCAN": {"cell_angstrom": [10.5, 10.5, 29.0], "elements": "O O O O O O Si Si O Si Si O Si Si O O O Si O O O O O Si O Si O O O O O O Si O O Si Si Si O Si O O O O Si O O O Si O O Si Si Si O Si O O O Si O Si O O O Si O O O Si O O O Hf O Hf O O Hf O O O O O Hf Hf O O O O O O Hf O Hf O O O O Hf O O O O O O Hf Hf Hf Hf O O Hf O O O Hf Hf O O O Hf O O O Hf Hf Hf O Hf O O O Hf Hf O O Hf O O O O O Hf O Ge O Ge O Ge O Ag O O Ag O O Ag Ag O O Ge", "tags": "010010110101110000001111100001100101110110010101000011100010001111111111211221122212122212112112111122211112121122222122212122222121121112112111111111111111111111", "positions_angstrom": [[6.141, 8.973, 7.435], [10.314, 3.186, 12.288], [9.391, 1.949, 9.195], [10.166, 5.298, 6.389], [0.906, 7.763, 9.994], [6.963, 2.756, 8.548], [8.312, 3.168, 9.365], [9.359, 9.954, 12.624], [1.742, 6.793, 5.617], [4.422, 8.81, 10.628], [8.683, 5.002, 6.995], [9.101, 0.392, 11.303], [8.759, 3.699, 12.393], [4.117, 10.036, 14.237], [5.403, 3.307, 6.59], [3.148, 7.397, 7.794], [1.824, 9.548, 8.118], [3.17, 6.574, 6.389], [3.683, 3.306, 8.568], [4.172, 9.455, 9.184], [5.835, 9.231, 11.314], [8.063, 3.308, 13.788], [6.938, 7.297, 12.668], [3.493, 3.242, 10.18], [4.414, 7.176, 10.446], [0.199, 6.823, 6.139], [8.494, 9.266, 6.711], [4.538, 7.1, 5.661], [6.724, 8.22, 5.14], [3.941, 1.792, 10.762], [2.352, 3.62, 13.202], [7.877, 6.436, 6.774], [0.592, 8.653, 8.705], [1.911, 3.405, 10.61], [10.077, 9.801, 9.188], [9.053, 0.409, 9.69], [10.45, 7.4, 11.286], [6.494, 8.842, 12.759], [7.638, 0.006, 8.949], [7.753, 6.427, 11.579], [7.753, 5.735, 15.216], [3.407, 5.007, 6.641], [8.854, 4.558, 8.568], [8.882, 7.238, 10.731], [5.357, 8.448, 6.078], [8.571, 5.3, 12.36], [4.016, 9.436, 6.42], [4.179, 0.787, 13.178], [8.147, 7.855, 5.929], [7.968, 3.675, 6.31], [6.979, 1.038, 6.602], [7.304, 10.127, 7.423], [3.268, 0.74, 11.836], [5.152, 5.762, 10.068], [7.021, 3.559, 16.287], [4.506, 4.257, 7.556], [0.11, 7.644, 7.541], [5.345, 5.358, 8.47], [7.834, 9.658, 13.107], [3.329, 9.028, 7.868], [9.567, 7.525, 5.161], [6.842, 2.643, 6.938], [8.06, 3.283, 10.948], [10.194, 0.079, 13.851], [3.263, 9.653, 11.419], [7.136, 4.279, 14.83], [4.333, 4.525, 10.749], [5.36, 9.031, 13.91], [6.678, 5.813, 10.553], [1.413, 2.903, 12.149], [10.288, 8.677, 12.263], [1.75, 1.285, 12.09], [11.165, 4.153, 23.614], [5.886, 7.055, 19.492], [0.583, 6.085, 11.875], [11.163, 10.843, 22.088], [5.914, 9.725, 21.801], [7.661, 5.819, 19.932], [3.957, 4.854, 18.128], [5.913, 7.003, 21.602], [5.914, 4.473, 21.792], [7.662, 4.154, 23.611], [4.157, 8.364, 19.465], [9.413, 9.728, 21.796], [5.893, 1.773, 19.532], [7.663, 5.592, 22.082], [11.166, 6.959, 23.554], [11.161, 1.71, 23.565], [4.459, 3.124, 19.196], [2.412, 9.723, 21.797], [9.254, 6.054, 17.904], [6.222, 8.415, 17.892], [2.413, 8.251, 23.185], [4.133, 0.669, 20.006], [2.393, 6.969, 15.891], [9.414, 4.478, 21.8], [1.495, 0.97, 15.47], [0.846, 0.592, 19.962], [3.927, 5.453, 16.207], [9.529, 2.071, 19.318], [5.921, 1.752, 21.604], [9.413, 7.006, 21.599], [4.16, 9.399, 23.616], [5.921, 5.573, 18.056], [4.116, 5.864, 19.94], [10.897, 8.47, 19.832], [3.785, 4.537, 14.406], [2.413, 3.004, 23.19], [9.232, 7.249, 19.53], [5.913, 8.252, 23.188], [4.281, 0.211, 15.709], [7.495, 3.021, 19.198], [11.166, 5.59, 22.082], [4.164, 6.957, 23.558], [2.418, 7.0, 21.6], [11.162, 9.401, 23.612], [4.163, 10.838, 22.087], [4.218, 9.605, 17.86], [7.663, 6.96, 23.556], [7.664, 9.402, 23.614], [9.414, 1.758, 21.604], [2.5, 2.107, 19.474], [2.415, 4.471, 21.796], [6.052, 10.808, 18.119], [4.165, 4.151, 23.613], [4.164, 5.589, 22.083], [9.413, 8.256, 23.184], [5.915, 3.006, 23.186], [4.166, 1.709, 23.557], [11.105, 4.792, 18.104], [2.41, 1.751, 21.607], [7.482, 8.362, 20.016], [11.179, 3.133, 19.733], [7.664, 10.844, 22.089], [7.758, 4.564, 17.887], [9.082, 8.988, 18.194], [2.001, 9.182, 18.184], [9.414, 3.005, 23.191], [7.813, 0.521, 19.873], [11.105, 5.95, 19.87], [7.668, 1.711, 23.565], [9.558, 3.514, 17.831], [0.937, 5.487, 16.183], [2.259, 7.54, 19.589], [2.319, 3.64, 18.021], [3.029, 1.476, 16.107], [3.059, 1.023, 17.789], [10.877, 9.885, 18.655], [3.662, 2.957, 15.648], [1.069, 9.923, 14.751], [5.714, 4.452, 14.026], [0.395, 5.005, 9.859], [2.638, 9.379, 14.067], [10.101, 0.789, 17.878], [0.461, 5.517, 14.001], [0.733, 8.438, 15.601], [2.394, 6.327, 18.03], [9.347, 7.183, 15.56], [6.017, 7.138, 15.816], [2.908, 6.319, 14.109], [3.866, 8.236, 16.491], [7.421, 9.612, 18.692]]}, "run_times": ["melt and quench of 2 cells with the learned potential PET-MAD, 64 runs (162 atoms): 2,078 to 6,622 s each on 4 vCPUs (AMD EPYC, Intel Xeon).", "r²SCAN relaxation, 127 runs (162 atoms): 109 to 910 s each on 16 vCPUs (AMD EPYC, Intel Xeon).", "HSE06 single point, 3 runs (162 atoms): 580 to 706 s each on 16 vCPUs (AMD EPYC)."]}